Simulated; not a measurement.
{"formula": "KNa2AuO2", "space_group": "Pnnm", "property": "Seebeck coefficient against doping and temperature", "of": {"carriers": "electrons"}, "method": {"name": "Boltzmann equation at a constant relaxation time, on HSE06's bands with spin–orbit coupling, as our own script fitted them to its levels and r²SCAN's", "program": "The DFT code and BoltzTraP2 26.3.1", "known_error": "In our only tests with gaps over 1 eV in r²SCAN, on three oxides and TiCoSb, whose gaps reach 2.2 eV, it fell short of all 14 measured coefficients, typically by a third. Our checks add no k-points between the lines that a note describes, so a value can occasionally be off by several times what they show, above all where many bands cross near an edge, as in a supercell."}, "notes": ["Each mass is that of one parabolic band with as many electrons and the same conductivity or Seebeck coefficient.", "The values without an axis are for grains of all orientations side by side.", "While one sign of carrier conducts, the coefficient depends on how the relaxation time changes with energy, and not on its length. The second set of values has scattering in proportion to the density of states, which in doped crystals missed measurements by more, nearly always falling short, and sometimes had the wrong sign.", "Doping only moves the Fermi level in the static crystal's bands, which is crude at 10²¹ per cm³. Phonon drag and polarons are left out, and whether the crystal can be so doped or so heated isn't calculated.", "The remaining notes are on the crystal's structure and ground state.", "In our tests on compounds of Rh, Ir, Pd, Pt or Au with oxygen or a halogen, the gap in r²SCAN was typically 30 to 50% narrower than HSE06's, which may itself be too wide.", "With spin–orbit coupling a gap in r²SCAN is usually too narrow, so it needn't be nearer the real one than the gap without."], "caution": "Some of these results are doubtful; see the notes after them.", "values": {"net_doping_per_cm3": [1e+18, 1e+19, 1e+20, 1e+21], "seebeck_coefficient_microvolt_per_K": {"300 K": [-630, -433, -243, -84], "600 K": [-719, -521, -324, -139], "900 K": [-762, -564, -366, -173]}, "seebeck_coefficient_with_scattering_by_density_of_states_microvolt_per_K": {"300 K": [-546, -351, -180, -70], "600 K": [-672, -475, -283, -119], "900 K": [-729, -530, -334, -151]}, "seebeck_coefficient_by_axis_microvolt_per_K": {"a": {"300 K": [-626, -428, -234, -70], "600 K": [-704, -506, -309, -126], "900 K": [-749, -550, -353, -162]}, "b": {"300 K": [null, null, null, -93], "600 K": [-745, -547, -348, -152], "900 K": [-783, -585, -386, -189]}, "c": {"300 K": [-624, -427, -240, -88], "600 K": [-720, -522, -326, -140], "900 K": [-763, -565, -367, -173]}}, "conductivity_over_relaxation_time_1e18_per_ohm_m_s": {"300 K": [0.028, 0.28, 2.7, 25], "600 K": [0.026, 0.26, 2.6, 25], "900 K": [0.025, 0.25, 2.5, 24]}, "conductivity_over_relaxation_time_by_axis_1e18_per_ohm_m_s": {"a": {"300 K": [0.026, 0.26, 2.5, 20], "600 K": [0.022, 0.22, 2.1, 19], "900 K": [0.02, 0.2, 1.9, 18]}, "b": {"300 K": [null, null, null, 12], "600 K": [0.011, 0.11, 1.1, 12], "900 K": [0.012, 0.12, 1.2, 13]}, "c": {"300 K": [0.048, 0.48, 4.6, 43], "600 K": [0.044, 0.44, 4.4, 43], "900 K": [0.043, 0.43, 4.2, 41]}}, "fermi_level_above_the_conduction_band_bottom_eV": {"300 K": [-0.12, -0.06, 0.01, 0.12], "600 K": [-0.3, -0.18, -0.06, 0.11], "900 K": [-0.5, -0.32, -0.14, 0.08]}, "conductivity_mass_in_electron_masses": {"300 K": [1.0, 1.0, 1.0, 1.1], "600 K": [1.1, 1.1, 1.1, 1.1], "900 K": [1.1, 1.1, 1.1, 1.2]}, "seebeck_mass_in_electron_masses": {"300 K": [2.9, 2.9, 3.0, 2.9], "600 K": [2.9, 2.9, 2.9, 2.7], "900 K": [2.7, 2.7, 2.7, 2.5]}, "highest_power_factor_over_relaxation_time_1e10_W_per_m_K2_s": {"300 K": 21, "600 K": 48, "900 K": 72}, "doping_at_that_power_factor_per_cm3": {"300 K": 4e+20, "600 K": 8e+20, "900 K": 1e+21}, "seebeck_coefficient_at_that_power_factor_microvolt_per_K": {"300 K": -139, "600 K": -156, "900 K": -173}, "gap_of_these_bands_eV": 3.44}, "structure": {"cell": {"a": 5.476, "b": 10.006, "c": 3.914}, "sites": [["K", "2a", 0, 0, 0], ["Na", "4g", 0.4104, 0.2304, 0], ["Au", "2c", 0, 0.5, 0], ["O", "4g", 0.249, 0.6477, 0]], "relaxed_in": "r²SCAN", "starting_structure": "a measured one from the Crystallography Open Database"}, "ground_state": {"method": "r²SCAN", "program": "dft", "energy_above_hull_meV_per_atom": 0, "magnetic_order": "none"}, "notes_on_the_results": {"notes": ["The bands are r²SCAN's, corrected by a fit to HSE06's own levels at 42 k-points. Near the edges the fit misses a point that is left out of it by about 2 meV, on average.", "The bands have a gap of 3.44 eV, against a gap of 2.47 eV in r²SCAN with spin–orbit coupling.", "Within 0.3 eV of their bottom, the conduction bands have minima at the zone-boundary point k = (0, 0.5, 0.5) (one valley) and at a point near k = (0.21, 0, 0) (2 valleys, 0.02 eV higher). Here k is in the reciprocal axes of the conventional cell. Valleys with a barrier of under 15 meV between them count as one. Where two bands cross, the interpolation can make the crossing look like a valley.", "The sums count the calculated bands' states within 1.2 eV of the band edges, with BoltzTraP2's limit on the Fermi function's argument (fd._FD_XMAX) set to 60. For the second set, our script finds the mean squared velocity at each energy in bins of 0.005 meV, on up to eight randomly shifted k-meshes.", "BoltzTraP2 interpolated the bands from 789 k-points that symmetry leaves distinct, and misses further points near the edges by about 1 meV. The crystal's lattice planes lie up to 10.0 Å apart, so each k-point near a band edge was put on a line of 12 across the zone, at right angles to those planes. As a check, the sums were repeated with lines of half as many, and with a Fourier series that is smoother from one line to the next, each time with other random shifts. That changes the given tables of Seebeck coefficients and conductivities by 5% or less, with a coefficient's size taken as at least 86 μV/K and at most 500. Any that it changes by over 5%, or doesn't give, is null, as is an axis's coefficient wherever its conductivity is. So is any mass or power factor that rests on one, or itself changes by over 10%, or whose best doping isn't settled.", "The highest power factor is sought among the dopings of 10¹⁷ to 10²¹ per cm³ that give the coefficient the carriers' own sign, and leave the Fermi level within 0.5 eV of the gap. At 900 K it is still rising at one of those limits."]}, "run_times": {"this_property": ["r²SCAN+SOC single point with band energies, 8 runs (12 atoms, 48 k-points): from 10 s (bands at 8 k-points) to 37 s (bands at 76 k-points) on 16 vCPUs, summing to 2.5 min.", "Gaussian-process model of a hybrid's correction to the bands, 3 runs: 1 to 2 s each on 4 vCPUs, summing to 5 s.", "HSE06+SOC single point with band energies, 2 runs (12 atoms, 30 k-points, light settings): 2.2 min (bands at 12 k-points) and 3.1 min (bands at 18 k-points) on 16 vCPUs (Intel Xeon).", "r²SCAN+SOC single point with band energies, 4 runs (12 atoms, 48 k-points): from 24 s (bands at 121 k-points) to 56 s (bands at 122 k-points) on 16 vCPUs (Intel Xeon), summing to 2.7 min.", "BoltzTraP2, band interpolation and Boltzmann transport, 3 runs (12 atoms, 7 bands): from 20 s (789 irreducible k-points) to 28 s (576 irreducible k-points) on 4 vCPUs (AMD EPYC), summing to 73 s.", "BoltzTraP2, band interpolation and search for valleys (12 atoms, 7 bands, 309 irreducible k-points): 11 s on 4 vCPUs (AMD EPYC).", "Together these used 2.9 vCPU-hours."]}}